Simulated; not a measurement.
{"formula": "Na2VPN4", "space_group": "I-4", "property": "Bader charges", "method": {"name": "r²SCAN, with Bader's analysis of the density", "program": "our DFT code", "known_error": "In our tests on over 100 crystals, our DFT code's and VASP's mean charges of an element differed by 0.01 e in the median, and by about 0.3 e at most, in perchlorates, where our DFT code's match a calculation with all the electrons."}, "notes": ["A Bader charge is not an oxidation state: in a salt it's usually smaller, and in an alloy it also counts how the atoms share the space.", "Our own script averages the atoms' charges, and gives any maximum of the density on a bond between two like atoms of a non-metal or metalloid to those atoms.", "The remaining notes are on the crystal's structure and ground state.", "The gap in r²SCAN is typically 20 to 30% too narrow, by our tests."], "values": {"mean_charges_e": {"Na": 0.86, "V": 2.03, "P": 3.57, "N": -1.83}, "mean_basin_volumes_Å3": {"Na": 8.9, "V": 8.0, "P": 3.6, "N": 17.4}}, "structure": {"cell": {"a": 5.077, "c": 7.673}, "sites": [["Na", "2a", 0, 0, 0], ["Na", "2c", 0, 0.5, 0.25], ["V", "2b", 0, 0, 0.5], ["P", "2d", 0, 0.5, 0.75], ["N", "8g", 0.1269, 0.2648, 0.6302]], "relaxed_in": "r²SCAN", "starting_structure": "a calculated one from the Open Quantum Materials Database"}, "ground_state": {"method": "r²SCAN", "program": "our DFT code", "energy_above_hull_meV_per_atom": 10, "magnetic_order": "none"}, "run_times": {"this_property": ["Our DFT code, r²SCAN single point with Bader charges (8 atoms, 432 k-points): 25 s on 4 vCPUs (Intel Xeon)."]}}